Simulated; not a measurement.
{"formula": "Ca2NiSi", "space_group": "R3m", "property": "optical response and colour of a metal", "method": {"name": "r²SCAN+rVV10", "program": "dft", "known_error": "In our tests on 21 metals, its reflectance near 633 nm missed the measured one by 4 percentage points in the median, but by 19 to 28 in copper, TiN and AuAl₂, and in an earlier test by 38 in VN."}, "notes": ["The spectrum is that of independent particles, without local fields or spin–orbit coupling. The free electrons' damping isn't calculated, but taken as 0.1 eV. The transitions between bands are smeared by 0.1 eV, and their lifetimes, which would smooth peaks and dips, are left out.", "A reflectance is a flat surface's at normal incidence, and the colour is that of its mirror reflection in daylight. They and ε are means over polarisations. The film is free-standing and has that mean ε, and the sunlight is AM1.5G. The sphere is far smaller than the wavelength, and a value for a range is a mean over photon energy. The dip is the lowest clear local minimum from 390 to 750 nm, and its place is only rough.", "Local fields would change ε most for light polarised perpendicular to its layers.", "The lowest plasmon is taken as the first energy at which ε₁ rises through zero with an ε₂ under 2, or under 5 if that zero is sharp. The strongest peak of energy loss can lie far higher. Over 8 eV ε₁ often grazes zero, so the plasmon can be many eV wide, and another zero could have counted. Its energy hasn't been tested against measurement."], "structure": {"cell": {"a": 3.99, "c": 22.659}, "sites": [["Ca", "3a", 0, 0, 0], ["Ca", "3a", 0, 0, 0.1709], ["Ni", "3a", 0, 0, 0.4185], ["Si", "3a", 0, 0, 0.7522]], "relaxed_in": "r²SCAN+rVV10", "starting_structure": "a calculated one from the Alexandria database"}, "values": {"unscreened_plasma_energy_of_free_electrons_eV": 3.87, "least_unscreened_plasma_energy_over_polarisations_eV": 2.29, "polarisation_of_plasmon_and_onset": "across c", "lowest_plasmon_eV": 11.82, "interband_onset_eV": null, "reflectance_percent": {"450 nm": 51, "550 nm": 49, "633 nm": 54, "650 nm": 54}, "permittivity_at_633_nm": {"ε1": -4.5, "ε2": 8.4}, "dip_in_reflectance": {"wavelength_nm": 520, "reflectance_percent": 44}, "interband_ε2": {"0.5 eV": 93, "0.75 eV": 24, "1 eV": 22, "1.25 eV": 9.2, "1.5 eV": 8.5, "2 eV": 8.0, "3 eV": 4.0, "5 eV": 3.7}, "plasmonic_quality_−ε1/ε2_at_633_nm": 0.53, "colour_CIELAB": {"L*": 76, "a*": 7, "b*": 1, "C*": 7}, "sunlight_absorbed_by_an_opaque_piece_percent": 39, "daylight_through_a_10_nm_film_percent": 51, "width_of_hyperbolic_range_eV": 0.21, "absorption_of_a_small_sphere_in_water_um2_per_um3": {"400 to 700 nm": 44, "700 to 1350 nm": 7.3}, "mean_interband_ε2_from_800_to_2500_nm": 24}, "ground_state": {"method": "r²SCAN+rVV10", "program": "dft", "energy_above_hull_meV_per_atom": 29, "magnetic_order": "none"}, "notes_on_the_results": {"notes": ["The free electrons' plasma energy is 3.87 eV (4.4 across c and 2.3 along c). The plasmon is given for light polarised across c, where the crystal conducts best. That polarisation's ε₁ first rises through zero at 3.88 eV, but with an ε₂ of 2.9 that is too damped to count as a plasmon. With such a loss a zero counts only if its width is under a fifth of its energy, and this one's width is 3.08 eV. The lowest zero that is sharp, or has little loss, is the plasmon at 11.82 eV.", "Up to 8 eV, the mean ε₂ of the transitions between bands has local peaks of 94 at 0.4 eV and 5.1 at 5.3 eV. For light polarised across c, the ε₂ of the transitions between bands is already over 1 at 0.3 eV, the lowest energy that is looked at, so no onset is given. A clear window, in which it stays under 1 just above the plasmon, is looked for only where the plasmon lies under 5 eV.", "At 633 nm, depending on the polarisation, it reflects 58% across c and 48% along c, a contrast of 10 points.", "Between 0.5 and 5 eV, a small sphere of it in water absorbs with its most prominent peak at 2.96 eV, where its cross-section for each volume is 77 μm² per μm³ and ε is −2.8 + 3.2i for the polarisation that absorbs most. The sphere's plasmon needs ε₁ near −3.5 and a small ε₂.", "From 1.25 eV to 1.46 eV the crystal is hyperbolic: ε₁ is negative for one polarisation and positive for another, and in both larger in size than ε₂. The loss matters least at 1.36 eV, where ε is −22 + 9.5i across c and 9.7 + 6.1i along c. Its lower end is set by the positive ε₁, and just beyond it ε is 4.0 + 4.3i along c. Its upper end is set by the positive ε₁, and just beyond it ε is 13 + 13i along c."]}, "run_times": {"this_property": ["r²SCAN+rVV10 single point with independent-particle optics (4 atoms, 722 k-points, 45 empty bands, k·p interpolation between the k-points): 12 min on 4 vCPUs (AMD EPYC)."]}}